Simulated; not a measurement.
{"formula": "LaCuAl6", "space_group": "P4/mmm", "property": "relaxed structure and formation energy", "method": {"name": "r²SCAN", "program": "dft", "known_error": "On alloys and other crystals with few anions or none in our tests, it missed measured formation enthalpies by 0.05 eV per atom and volumes by 1.5% on average. Its competing phases and elements may have used one too. Put on one zero, their energies agreed within 0.13 meV per atom in nine of ten, but about one magnetic run in fifty ended in another state."}, "notes": ["A learned potential took the relaxation's first steps, and DFT finished it. No distortion of lower symmetry was looked for, except any that an order of spins or orbitals brings, so the crystal may be unstable against one.", "The hull is built from a list of measured and predicted phases of these elements, in the same method. Most of those were relaxed by a learned potential and then loosely by DFT, which in a few left the potential's cell as it was.", "In our tests the cohesive energies of 22 transition metals missed by 0.4 eV per atom on average, and a compound carries its elements' errors in proportion.", "The states at the Fermi level are averaged over about 0.1 eV.", "A label such as Al1 counts that element's sites, in the structure's order.", "The formation energy is relative to double hcp La, fcc Cu and fcc Al.", "Our list of phases has no other structure of this formula, so none was compared."], "structure": {"cell": {"a": 4.337, "c": 8.164}, "sites": [["La", "1a", 0, 0, 0], ["Cu", "1b", 0, 0, 0.5], ["Al", "2h", 0.5, 0.5, 0.1539], ["Al", "4i", 0, 0.5, 0.3365]], "relaxed_in": "r²SCAN", "before_relaxation": {"source": "a calculated one from the Alexandria database", "space_group": "P4/mmm", "cell": {"a": 4.36, "c": 8.177}, "sites": [["La", "1a", 0, 0, 0], ["Cu", "1b", 0, 0, 0.5], ["Al", "2h", 0.5, 0.5, 0.1541], ["Al", "4i", 0, 0.5, 0.3355]]}}, "values": {"formation_energy_eV_per_atom": -0.32, "energy_above_hull_meV_per_atom": 10, "cohesive_energy_eV_per_atom": 3.99, "band_gap_eV": 0.0, "states_at_fermi_level_per_eV_per_atom": 0.25, "unenhanced_sommerfeld_coefficient_mJ_per_K2_per_mol_of_atoms": 0.58, "density_g_per_cm3": 3.94, "volume_Å3_per_atom": 19.19, "magnetic_order": "none", "dimensions_of_bonding": 3, "is_polar": false, "nearest_neighbours_Å": {"Al–Al": 2.51, "Cu–Al": 2.55, "La–Al": 3.31}, "neighbours": {"La": "16 Al (8 at 3.31 and 8 at 3.50 Å)", "Cu": "8 Al at 2.55 Å [cube]", "Al1": "5 Al (1 at 2.51 and 4 at 2.63 Å) and 4 La at 3.31 Å", "Al2": "2 Cu at 2.55 Å, 7 Al (2 at 2.63, 1 at 2.67 and 4 at 3.07 Å) and 2 La at 3.50 Å"}, "lowest_mixture_of_other_formulas": [{"formula": "La2CuAl7", "space_group": "P4mm", "share_of_atoms": 0.417, "formation_energy_eV_per_atom": -0.457, "structure_is_from": "the Materials Project"}, {"formula": "LaCu2Al5", "space_group": "Immm", "share_of_atoms": 0.333, "formation_energy_eV_per_atom": -0.417, "structure_is_from": "Alexandria"}, {"formula": "Al", "share_of_atoms": 0.25}], "energy_above_that_mixture_meV_per_atom": 10}, "notes_on_the_results": {"notes": ["The relaxed crystal is itself among the listed phases, one from Alexandria.", "No moments survive from a start with parallel spins.", "Its electrons could fill whole bands, but these overlap the next by at least 1.02 eV."]}, "run_times": {"relaxation_and_ground_state": ["The learned potential PET-MAD, first guess at the structure, which DFT may not use (8 atoms): 11 s on 4 vCPUs (Intel Xeon).", "r²SCAN single point, 4 runs (8 atoms): from 6 s (192 k-points, light settings) to 10 s (576 k-points) on 4 vCPUs (AMD EPYC), summing to 34 s.", "r²SCAN relaxation (8 atoms, 294 k-points, 5 steps): 12 s on 4 vCPUs (AMD EPYC).", "r²SCAN relaxation (8 atoms, 576 k-points, 4 steps): 9 s on 16 vCPUs (AMD EPYC).", "r²SCAN single point with band energies (8 atoms, 294 k-points, bands at 152 k-points): 16 s on 4 vCPUs (AMD EPYC).", "Together these used 7.3 vCPU-minutes."]}}